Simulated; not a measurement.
{"formula": "Y3Mg4S8", "space_group": "C2/m", "property": "optical response and colour of a metal", "method": {"name": "r²SCAN", "program": "dft", "known_error": "In our tests on 21 metals, its reflectance near 633 nm missed the measured one by 4 percentage points in the median, but by 19 to 28 in copper, TiN and AuAl₂, and in an earlier test by 38 in VN."}, "notes": ["The spectrum is that of independent particles, without local fields or spin–orbit coupling. The free electrons' damping isn't calculated, but taken as 0.1 eV. The transitions between bands are smeared by 0.1 eV, and their lifetimes, which would smooth peaks and dips, are left out.", "A reflectance is a flat surface's at normal incidence, and the colour is that of its mirror reflection in daylight. They and ε are means over polarisations. The film is free-standing and has that mean ε, and the sunlight is AM1.5G. The sphere is far smaller than the wavelength, and a value for a range is a mean over photon energy.", "The lowest plasmon is taken as the first energy at which ε₁ rises through zero with an ε₂ under 2, or under 5 if that zero is sharp. The strongest peak of energy loss can lie far higher."], "structure": {"cell": {"a": 10.739, "b": 10.754, "c": 7.591, "beta": 134.6}, "sites": [["Y", "2a", 0, 0, 0], ["Y", "4f", 0.25, 0.25, 0.5], ["Mg", "2b", 0, 0.5, 0], ["Mg", "2d", 0, 0.5, 0.5], ["Mg", "4e", 0.25, 0.25, 0], ["S", "4g", 0, 0.2558, 0], ["S", "4h", 0, 0.2575, 0.5], ["S", "4i", 0.2593, 0, 0.5101], ["S", "4i", 0.2655, 0, 0.021]], "relaxed_in": "r²SCAN", "starting_structure": "a calculated one from the Alexandria database"}, "values": {"unscreened_plasma_energy_of_free_electrons_eV": 2.55, "least_unscreened_plasma_energy_over_polarisations_eV": 1.48, "polarisation_of_plasmon_and_onset": "in the direction in which the crystal conducts best", "lowest_plasmon_eV": 1.27, "interband_onset_eV": 3.77, "width_of_clear_window_above_plasmon_eV": 2.51, "reflectance_percent": {"450 nm": 17, "550 nm": 15, "633 nm": 12, "650 nm": 11}, "permittivity_at_633_nm": {"ε1": 4.3, "ε2": 0.26}, "interband_ε2": {"0.5 eV": 0.19, "0.75 eV": 0.58, "1 eV": 0.14, "1.25 eV": 0.21, "1.5 eV": 0.38, "2 eV": 0.16, "3 eV": 0.44, "5 eV": 6.4}, "colour_CIELAB": {"L*": 45, "a*": -3, "b*": -5, "C*": 6}, "sunlight_absorbed_by_an_opaque_piece_percent": 78, "daylight_through_a_10_nm_film_percent": 92, "width_of_hyperbolic_range_eV": 0.48, "absorption_of_a_small_sphere_in_water_um2_per_um3": {"400 to 700 nm": 1.5, "700 to 1350 nm": 11}, "mean_interband_ε2_from_800_to_2500_nm": 0.31}, "ground_state": {"method": "r²SCAN", "program": "dft", "energy_above_hull_meV_per_atom": 73, "magnetic_order": "none"}, "notes_on_the_results": {"notes": ["The free electrons' plasma energy is 2.55 eV (3.0 perpendicular to the ab plane, 2.8 along b and 1.5 along a). The plasmon is given for light polarised in the direction in which the crystal conducts best. With the transitions between bands, the lowest plasmon lies at 1.27 eV, where that polarisation's ε₁ rises through zero and ε₂, with the free electrons' part, is 0.76.", "Up to 8 eV, the mean ε₂ of the transitions between bands has local peaks of 0.65 at 0.7 eV, 0.38 at 1.5 eV and 8.5 at 7.0 eV. For light polarised in the direction in which the crystal conducts best, the ε₂ of the transitions between bands first reaches 1 at 3.77 eV. It stays under 1 from the plasmon up to 3.77 eV, which is a clear window of 2.51 eV.", "At 633 nm, depending on the polarisation, the reflectance runs from 9 to 17%, a contrast of 8 points.", "Between 0.5 and 5 eV, a small sphere of it in water absorbs with its most prominent peak at 0.95 eV, where its cross-section for each volume is 44 μm² per μm³ and ε is −3.2 + 0.97i for the polarisation that absorbs most. The sphere's plasmon needs ε₁ near −3.5 and a small ε₂.", "From 0.71 eV to 1.19 eV the crystal is hyperbolic: ε₁ is negative for one polarisation and positive for another, and in both larger in size than ε₂. The loss matters least at 0.88 eV, where ε is −4.7 + 1.2i along b and 2.6 + 0.68i along a. Its lower end is set by the positive ε₁, and just beyond it ε is 1.5 + 1.6i along a. Its upper end is set by the negative ε₁, and just beyond it ε is −0.68 + 0.77i perpendicular to the ab plane."]}, "run_times": {"this_property": ["r²SCAN single point with independent-particle optics (15 atoms, 192 k-points, 96-point k-mesh for the optics, 167 bands, k·p interpolation between the k-points): 46 s on 16 vCPUs (AMD EPYC)."]}}